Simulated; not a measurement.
{"material": "amorphous Ge₃₃Te₆₇", "nominal_atomic_percent": {"Ge": 33.0, "Te": 67.0}, "how_its_cells_were_made": "A learned potential (a NEP) cooled 6 melts of about 100 atoms (starting temperature 1200 K) at 0.7 to 2.1 K/ps, under 0.3 GPa, and another, PET-MAD, annealed them. VASP, in r²SCAN+rVV10 without spin, then relaxed each glass's atoms and volume at 0 K. The melts were cooled under a load, which was chosen to bring six trial glasses near their measured densities. So fast a quench leaves more disorder than a real glass has, and the composition may really crystallise or unmix.", "cell": "Number 3 of 6. One cell's values scatter about the glass's.", "atoms_in_the_cell": {"Ge": 33, "Te": 67}, "structure": {"method": "A learned potential's quench, last relaxed in r²SCAN+rVV10 by our DFT code.", "cubic_cell_side_angstrom": 14.933, "positions_angstrom": {"Ge": [[12.65, 10.98, 5.64], [6.62, 13.77, 8.59], [4.67, 7.3, 4.19], [8.68, 3.1, 0.96], [10.14, 1.3, 4.1], [7.55, 4.9, 8.5], [3.27, 12.73, 6.39], [5.22, 5.96, 11.18], [12.1, 14.68, 4.55], [0.78, 13.7, 6.73], [11.22, 5.29, 9.05], [8.64, 4.6, 6.27], [10.81, 0.13, 0.62], [9.57, 11.04, 8.25], [12.42, 13.3, 11.96], [4.84, 2.19, 10.12], [0.59, 0.39, 11.84], [1.73, 3.0, 2.53], [14.44, 3.84, 7.53], [5.97, 12.64, 0.57], [3.32, 11.96, 8.76], [11.41, 1.92, 11.85], [9.6, 6.24, 12.38], [6.98, 1.56, 2.04], [11.76, 7.16, 0.99], [0.5, 11.42, 12.04], [13.72, 6.61, 13.11], [1.66, 7.29, 11.63], [8.19, 7.48, 1.05], [1.24, 6.71, 0.95], [6.08, 10.07, 6.78], [3.59, 0.95, 2.44], [1.17, 6.22, 4.45]], "Te": [[1.6, 10.08, 9.19], [14.17, 14.78, 2.92], [5.32, 0.45, 0.23], [2.73, 14.1, 12.86], [9.27, 10.5, 10.87], [7.67, 11.15, 2.09], [3.0, 5.9, 9.82], [8.85, 1.89, 6.3], [3.16, 9.18, 12.71], [0.15, 6.35, 6.9], [11.79, 4.93, 13.44], [6.14, 3.65, 11.99], [5.61, 1.44, 4.22], [10.9, 7.58, 10.33], [12.89, 10.61, 11.86], [7.18, 5.25, 4.25], [1.1, 0.77, 4.9], [8.75, 14.58, 2.51], [8.57, 9.19, 6.65], [2.11, 8.45, 3.44], [10.74, 3.34, 2.56], [10.66, 14.6, 10.53], [8.21, 12.83, 11.94], [5.82, 11.17, 9.25], [7.37, 5.2, 0.09], [3.75, 4.49, 1.62], [5.33, 3.74, 7.95], [10.63, 12.61, 14.45], [3.56, 2.96, 13.98], [1.4, 2.07, 8.03], [14.07, 7.87, 10.8], [7.07, 7.15, 9.76], [9.38, 3.65, 9.93], [9.2, 1.52, 13.77], [4.7, 14.87, 7.18], [10.83, 12.38, 4.38], [12.82, 0.05, 7.02], [13.99, 8.44, 0.01], [12.28, 2.81, 6.43], [12.92, 12.26, 1.14], [4.5, 7.93, 6.93], [3.43, 14.24, 10.12], [1.99, 9.49, 6.42], [3.42, 4.87, 4.69], [13.32, 0.5, 13.41], [1.02, 5.29, 13.36], [9.19, 7.28, 3.47], [12.2, 10.96, 8.2], [0.33, 12.6, 14.5], [6.08, 9.03, 1.33], [11.11, 9.36, 2.5], [14.54, 5.2, 2.6], [12.83, 8.6, 4.52], [1.37, 2.68, 10.78], [13.48, 4.19, 9.95], [14.6, 13.47, 10.26], [5.82, 11.78, 13.02], [4.8, 7.08, 13.48], [1.22, 1.87, 0.14], [3.63, 11.57, 1.03], [10.99, 5.79, 6.42], [7.13, 0.82, 10.24], [9.94, 8.43, 14.23], [2.71, 13.39, 2.92], [0.15, 11.68, 5.05], [8.75, 13.3, 7.17], [5.17, 11.62, 4.91]]}}, "density": {"method": "The volume that VASP's r²SCAN+rVV10 gave after the learned potential's quench.", "known_error": "It was about 4% under the measured density in 32 chalcogenide glasses and films.", "g_per_cm3": 5.46}, "thermal_conductivity": {"method": "Calculated by the harmonic theory of Allen and Feldman, in r²SCAN+rVV10 without spin, by our plane-wave PAW DFT code. That relaxed the cell's atoms again at its volume, to 0.003 eV/Å, and found its force constants by perturbation theory, at 300 eV and Γ. They were interpolated to 4×4×4 wavevectors. The long-ranged forces of the Born charges are left out in this cell, where the filled and empty levels at that k-point, which may be a defect's, lie within 0.5 eV, and the levels there are smeared by 0.05 eV. A mode's diffusivity sums its couplings to the others by the heat flux, and we gave that sum's delta function a Gaussian's standard deviation of 0.29 meV, which is four spacings of the lower half of the modes. The modes have Bose–Einstein statistics, and the structure is frozen at every temperature. Anharmonicity, the long free paths of sound waves, any electrons' heat and a film's interfaces are left out.", "known_error": "It usually reads low, and it failed its check on changes. For about 35 chalcogenide glasses and films at room temperature, it gave a median of about 0.75 of the measured value, and 0.6 to 1.15 for eight in ten. Most bulk selenides read about 0.7, as did Ge₂Sb₂Te₅, the best-measured film, while one laboratory's films and two Te-rich glasses mostly read high. It followed the changes among bulk Ge–Ga–Se glasses, but among like tellurides it did worse than assuming none. Other temperatures are unchecked, and many such glasses soften or crystallise below 600 K.", "at_300_k_w_per_m_k": 0.136, "along_x_y_and_z_at_300_k_w_per_m_k": [0.146, 0.125, 0.136], "by_temperature_w_per_m_k": {"100 K": 0.128, "150 K": 0.133, "200 K": 0.134, "250 K": 0.135, "300 K": 0.136, "400 K": 0.136, "500 K": 0.137, "600 K": 0.137}}, "notes_on_the_results": {"remarks": ["1 of the 6 melts showed Bragg peaks at first, and ended amorphous only when cooled again, faster."]}, "run_times": ["r²SCAN+rVV10 relaxation, perturbation theory and Allen–Feldman sums in our DFT code (100 atoms): 3,205 s on 16 vCPUs (AMD EPYC)."]}